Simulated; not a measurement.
{"formula": "Rh3InSnS2", "space_group": "R-3m", "property": "Mössbauer parameters", "of": {"nucleus": "119Sn"}, "method": {"name": "r²SCAN", "program": "dft", "known_error": "In our tests its isomer shifts missed 27 measured ones by 0.12 mm/s on average, and its splittings were typically a quarter off, and too large for tin(II)."}, "notes": ["The parameters are for atoms at rest. Velocities are for the γ ray of 23.87 keV. The splitting has the sign of eQVzz, for the excited level's tabulated quadrupole moment Q of −132 mb (Stone, IAEA, INDC(NDS)-0833, 2021).", "The isomer shift is against CaSnO₃ or SnO₂, from the density at the nucleus by a straight line that is fitted to the measured shifts of 27 sites. How well it ranks similar crystals hasn't been tested.", "Spin–orbit coupling is left out, which can move the gradients at and beside In and Sn. In our tests it moved some heavy elements' by next to nothing, and Bi's in Bi₂Se₃ by over half.", "The remaining notes are on the crystal's structure and ground state.", "The ground state's two gaps alone don't show whether spin–orbit coupling has inverted the bands.", "With spin–orbit coupling a gap in r²SCAN is usually too narrow, unless the bands are inverted, so it needn't be nearer the real one than the gap without."], "caution": "The crystal's structure or ground state is in some doubt; see the notes after the results.", "values": {"sites": {"Sn": {"isomer_shift_mm_per_s": 2.18, "quadrupole_splitting_mm_per_s": -2.9, "Vzz_1e21_V_per_m2": 35.0, "asymmetry": 0, "Vzz_axis": "along c (towards a neighbouring S)"}}}, "structure": {"cell": {"a": 5.614, "c": 13.685}, "sites": [["Rh", "9d", 0.5, 0, 0.5], ["In", "3a", 0, 0, 0], ["Sn", "3b", 0, 0, 0.5], ["S", "6c", 0, 0, 0.2856]], "relaxed_in": "r²SCAN", "starting_structure": "a calculated one from the Open Quantum Materials Database"}, "ground_state": {"method": "r²SCAN", "program": "dft", "energy_above_hull_meV_per_atom": 0, "magnetic_order": "none"}, "notes_on_the_results": {"notes": ["By Löwdin's projections, Sn's valence shell holds 1.52 s and 2.29 p electrons, of which the p orbital along the axis of Vzz holds 0.53 electrons, and the two across it 0.88 each on average. These counts move charge from anions to cations, so they compare only between sites with like neighbours, and to about 0.03 electron. In our tests such counts followed large changes of a gradient, but not always those of about 10%. In a few test crystals an s electron was worth about +3.6 mm/s of shift, and a p electron −0.4.", "The remaining notes are on the crystal's structure and ground state.", "In r²SCAN, a gap as narrow as this crystal's is often half the real one, or less."]}, "run_times": {"this_property": ["r²SCAN single point with electric field gradients (7 atoms, 7×7×7 k-mesh): 9 s on 4 vCPUs (AMD EPYC).", "r²SCAN single point (7 atoms, 7×7×7 k-mesh): 11 s on 4 vCPUs (AMD EPYC).", "Together these used 80 vCPU-seconds."]}}